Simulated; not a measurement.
{"formula": "Na2MgMnF6", "space_group": "P2_1/c", "property": "effective masses", "method": {"name": "r²SCAN+U without spin–orbit coupling or phonons, as the bare bands' conductivity masses, averaged over each edge's carriers at 300 K", "program": "The DFT code and BoltzTraP2 26.3.1"}, "notes": ["A carrier's mass is the harmonic mean over directions.", "The distance to the next band is the least at one k-point, among the states within 0.1 eV of the edge.", "A density-of-states mass is that of one band with both spins which would hold as many carriers.", "The moments are held in their order, which a real crystal may have lost at 300 K. Another order, even of nearly the same energy, can halve or double a heavy mass.", "Values are capped at 50 mₑ. A heavier mass is only rough, and the interpolation's noise can make it far too light.", "These masses can depend strongly on the U, and with the same U two codes differed by a quarter in one of our tests. Real carriers in such a crystal may hop as small polarons, which are left out.", "The remaining notes are on the crystal's structure and ground state.", "In our tests on five chlorides and bromides, the gap in r²SCAN with a U was up to 1.5 eV too narrow. We have tested no fluoride, whose gap may be several eV too narrow.", "r²SCAN+U can choose the wrong magnetic order, or give one to a crystal that really has none."], "caution": "Some of these results are doubtful; see the notes after them.", "structure": {"cell": {"a": 5.408, "b": 5.627, "c": 9.477, "beta": 124.69}, "sites": [["Na", "4e", 0.2333, 0.0584, 0.7505], ["Mg", "2a", 0, 0, 0], ["Mn", "2d", 0.5, 0, 0.5], ["F", "4e", 0.1251, 0.2075, 0.439], ["F", "4e", 0.2397, 0.6915, 0.4437], ["F", "4e", 0.3524, 0.0444, 0.2411]], "relaxed_in": "r²SCAN+U (U = 1.7 eV on Mn)", "starting_structure": "a calculated one from the Alexandria database"}, "values": {"electron_mass_mₑ": 0.55, "electron_density_of_states_mass_mₑ": 0.34, "effective_density_of_conduction_states_at_300_K_per_cm3": 5e+18, "conduction_bottom_at": "Γ", "distance_to_the_next_conduction_band_of_its_spin_eV": 2.4, "distance_to_the_conduction_bottom_of_the_other_spin_eV": 0.46, "hole_mass_mₑ": 30, "hole_masses_by_direction_mₑ": {"along b": 14, "at 5° from [10−1]": "over 50", "at 25° from the normal to the bc plane": "over 50"}, "hole_density_of_states_mass_mₑ": 16, "effective_density_of_valence_states_at_300_K_per_cm3": 1.6e+21, "valence_top_at": "Γ", "distance_to_the_next_valence_band_of_its_spin_eV": 0.0, "distance_to_the_valence_top_of_the_other_spin_eV": "over 3"}, "ground_state": {"method": "r²SCAN+U", "program": "dft", "energy_above_hull_meV_per_atom": 4, "magnetic_order": "ferromagnetic", "kind_of_order_is_decided_in_this_method": false}, "notes_on_the_results": {"notes": ["Holes, whose edge lies at Γ: 14.1 mₑ along b, 66 at 5° from [10−1] and 79 at 25° from the normal to the bc plane, with a harmonic mean of 30.4. Their density-of-states mass, that of one band with both spins which would hold as many carriers as all their valleys do, is 15.8 mₑ. At the edge's own wavevector, the next band of its spin lies 0.02 eV lower. Among the states within 0.1 eV of the edge, that vertical distance falls to zero. The other spin's edge lies about 3.10 eV lower.", "The remaining notes are on the crystal's structure and ground state.", "The magnetic order is undecided, since the lowest states are too close to rank with confidence.", "The gap depends on the order: in r²SCAN+U and on the same k-points, another state, with opposed spins and no net moment, has a gap that is 0.24 eV wider."], "on_the_method": {"known_error": "We have no test on magnets or on bands as narrow as its holes', whose masses depend strongly on the functional and the U, and whose real carriers often hop as small polarons."}}, "run_times": {"this_property": ["r²SCAN+U single point with band energies, 5 runs (20 atoms, 168 k-points, spin-polarised): from 22 s (bands at 74 k-points) to 68 s (bands at 320 k-points) on 16 vCPUs (Intel Xeon), summing to 3.5 min.", "BoltzTraP2, band interpolation and Boltzmann transport (20 atoms, 6 bands, 312 irreducible k-points): 5 s on 4 vCPUs (AMD EPYC).", "Together these used 57 vCPU-minutes."]}}